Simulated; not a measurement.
{"formula": "CuAuSe4", "space_group": "P2_1/m", "property": "point defect", "of": {"defect": "Sb on Se's site", "site": ["Se", "4f", 0.1038, 0.4995, 0.3054]}, "method": {"name": "HSE06 supercell at one k-point, with the atoms held where r²SCAN left them after a search in PBEsol, and corrected for its size", "program": "VASP 6.6.1, with our DFT code for the band gap and the permittivities, our DFT code for the step to the valence-band top, and pydefect 0.10.1 for the correction", "known_error": "Only two deep acceptors' levels were checked, which were 0.06 and 0.13 eV deeper than measured. Any check of this hybrid's levels against measurement, here or in the notes, used r²SCAN's step from the supercell's highest filled level to the valence-band top. None was repeated with the hybrid's own step, which is used here. That step is calculated in our DFT code, and is taken to be the same in VASP."}, "notes": ["Only the nearest neighbours are listed, so longer bonds may be left out.", "The remaining notes are on the crystal's structure and ground state.", "r²SCAN puts Cu's and Ag's filled d levels too high, so such a compound's gap is typically 0.6 to 1.1 eV too narrow, and can close."], "values": {"host_band_gap_eV": 0.48, "stable_charges": [0, -1], "transition_levels": [{"charges": "0/-1", "above_valence_band_eV": 0.32, "below_conduction_band_eV": 0.16}]}, "structure": {"cell": {"a": 4.488, "b": 7.453, "c": 8.124, "beta": 93.62}, "sites": [["Cu", "2e", 0.4605, 0.25, 0.3385], ["Au", "2a", 0, 0, 0], ["Se", "2e", 0.5676, 0.25, 0.632], ["Se", "2e", 0.6541, 0.25, 0.0675], ["Se", "4f", 0.1038, 0.4995, 0.3054]], "relaxed_in": "r²SCAN", "starting_structure": "a measured one from the Crystallography Open Database"}, "ground_state": {"method": "r²SCAN", "program": "our DFT code", "energy_above_hull_meV_per_atom": 0, "magnetic_order": "none"}, "notes_on_the_results": {"notes": ["Charges from +1 to −1 were calculated, in a supercell of 48 atoms whose images lie 11.0 Å apart. There, at one mean-value k-point, away from Γ, VASP relaxed ten defect structures with PBEsol, and then, with r²SCAN, the best at each charge that the defect held. A relaxation stops, often at its first step in the second functional, once it is predicted to gain under 4 meV more in the first or 8 meV in the second, and that gain is counted. One that runs out of steps may have up to 50 meV left. The size correction (after Kumagai and Oba) uses a static permittivity of 12 to 22 by axis. Of three sites it is on the one that is lowest at a charge of −1, by 0.07 and 0.19 eV in PBEsol. Its other charges were started only there, and on another site its levels may differ.", "VASP then ran HSE06 on two of the defect's structures and on the perfect cell, with the atoms held. Those are the states that were stable in r²SCAN or might become so, and the hybrid hasn't tested any other charge. The valence-band top is the perfect cell's highest level, moved by HSE06's own step from its k-point to the true top, and the gap of 0.5 eV is HSE06's by our DFT code. These values leave out spin–orbit coupling, which widens the ground state's gap by 0.02 eV. The step from the perfect cell's highest filled level to the valence-band top is 0.30 eV, by two HSE06 runs in our DFT code on r²SCAN's structures: the perfect supercell at its one k-point, and the crystal's own cell on a k-mesh. Having only one k-point shifts that level, usually downwards through the exact exchange, and counting the step from it cancels that error.", "As the Fermi level rises through the gap, the defect's charge goes from 0 to −1. (0/−1) lies 0.32 eV above the valence-band top and 0.16 eV below the conduction-band bottom. No positive state was found to be stable in the gap.", "Counting from the valence-band top, the study from r²SCAN's energies, in the same gap, has (0/−1) at 0.08 eV.", "At a charge of −1, it has 2 Cu at 2.63 to 3.20 Å, 2 Se at 2.63 to 3.14 Å and 1 Au at 2.67 Å, where Se had 1 Se at 2.41 Å, 1 Cu at 2.46 Å and 1 Au at 2.50 Å, and lies 0.3 Å off the site. At a charge of 0, with one unpaired electron and 49% of the atoms' spin on one Sb and one Cu, it has 2 Se at 2.64 to 3.16 Å, 1 Au at 2.67 Å and 2 Cu at 2.69 to 3.18 Å, where Se had 2 Se at 2.41 to 3.35 Å, 1 Cu at 2.46 Å and 1 Au at 2.50 Å."]}, "run_times": {"this_property": ["Our DFT code, r²SCAN single point (12 atoms, 45 k-points): 13 s on 4 vCPUs (Intel Xeon).", "Our DFT code, HSE06 single point with band energies (12 atoms, 54 k-points, bands at 8 k-points): 5.4 min on 16 vCPUs (Intel Xeon).", "Our DFT code, HSE06 single point (12 atoms, 54 k-points): 2.1 min on 16 vCPUs (Intel Xeon).", "Our DFT code, r²SCAN single point with band energies (12 atoms, 72 k-points, bands at 4 k-points): 19 s on 4 vCPUs (Intel Xeon).", "Our DFT code, r²SCAN DFPT Γ-point phonons, permittivity and Born charges with their ground state (12 atoms, 160 k-points, further k-points of its own for the field's response): 6.1 min on 16 vCPUs (AMD EPYC).", "pydefect, finite-size charge corrections, 10 runs: 2 to 4 s each on 4 vCPUs, summing to 28 s.", "Our DFT code, HSE06 single point of the perfect supercell for the step to the valence-band top (48 atoms, 1 k-point): 61 s on 16 vCPUs (Intel Xeon).", "Our DFT code, HSE06 single point with band edges for the step to the valence-band top (12 atoms, 72 k-points): 49 s on 16 vCPUs (Intel Xeon).", "Its runs, timed or not, include those on the perfect crystal, and the semilocal search for the defect's structures."]}}